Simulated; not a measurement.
{"formula": "Cs2Na2ThO4", "space_group": "C2/m", "property": "spin–orbit splittings at the band edges", "method": {"name": "r²SCAN with spin–orbit coupling", "program": "dft", "known_error": "In our tests on 11 semiconductors with no atom heavier than tellurium, r²SCAN's split-off energies were typically 5% under the measured ones (in Carrier and Wei, arXiv:cond-mat/0403409), while its gaps are usually too narrow, and its spin splittings have had only one test against measurement (Sakano et al., arXiv:1205.3005)."}, "notes": ["The bands, and so the gap, were made self-consistent with spin–orbit coupling, with no atom moved.", "The crystal has an inversion, which with time reversal keeps every level twofold, so no band's spins are split.", "Coordinates of k are in the reciprocal axes of the conventional cell.", "The remaining notes are on the crystal's structure and ground state.", "The gap in r²SCAN is typically 20 to 30% too narrow, by our tests.", "With spin–orbit coupling a gap in r²SCAN is usually too narrow, so it needn't be nearer the real one than the gap without."], "values": {"r²SCAN_gap_without_the_coupling_eV": 2.78, "r²SCAN_gap_with_the_coupling_eV": 2.64, "valence_top_at": "zone-boundary point k = (1, 0, −0.5)", "conduction_bottom_at": "Γ", "valence_spin_splitting_meV": 0, "valence_spin_splitting_coefficient_α_eV_Å": 0, "conduction_spin_splitting_meV": 0, "conduction_spin_splitting_coefficient_α_eV_Å": 0}, "structure": {"cell": {"a": 13.729, "b": 3.803, "c": 9.569, "beta": 131.4}, "sites": [["Cs", "4i", 0.1627, 0, 0.7604], ["Na", "4i", 0.3474, 0, 0.6216], ["Th", "2a", 0, 0, 0], ["O", "4i", 0.199, 0, 0.2953], ["O", "4i", 0.4409, 0, 0.0847]], "relaxed_in": "r²SCAN", "starting_structure": "a calculated one from the Alexandria database"}, "ground_state": {"method": "r²SCAN", "program": "dft", "energy_above_hull_meV_per_atom": 0, "magnetic_order": "none"}, "notes_on_the_results": {"notes": ["Without the coupling, neither edge is a threefold level that lies clear of the other bands, so no split-off energy is given."]}, "run_times": {"this_property": ["r²SCAN+SOC single point with band energies (9 atoms, 48 k-points, with a search for the band edges over many further k-points): 18 s on 16 vCPUs (Intel Xeon)."]}}